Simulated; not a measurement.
{"material": "amorphous SiO₂/largely crystalline HfO₂ with an oxide layer of 75% U and 25% Al", "family": "dipole layers between amorphous silica and largely crystalline hafnia", "design": {"dopant": "U", "codopant": "Al", "share": 25}, "added_cations_1e14_per_cm2": {"Al": 1.81, "U": 5.44}, "method": "Learned potentials made this structure. NEP89 quenched the two films, and PET-MAD relaxed them, and then, with every mass set to 25 u, melted the middle of the stack at 5000 K, held it at 3200 K for 4.5 ps, cooled it to 1400 K in 9 ps and then to 100 K, and relaxed it. r²SCAN at 500 eV (PAW, Γ point, dipole correction) then relaxed it for up to 12 steps, towards 0.12 eV/Å. Atoms tagged 0 stayed where the potentials put them, and those tagged 2 moved as one body. The undoped stacks' and crystalline oxides' values were calculated beforehand in the DFT code, with the same PAW files. A threshold shift is the vacuum step of a blank, which is the same stack with a layer of HfO₂, less this stack's.", "check_against_measurements": "This method missed its check: for six elements, differences between mean shifts were 0.32 V off, where 0.25 was allowed and predicting no change gives 0.44. That supports a large change's direction, and not its size. The other quantities are unchecked. Measured with Al alone, in other stacks: +40 mV for each 10¹⁴/cm² (Suarez-Segovia et al., IEEE Electron Device Letters), and +0.12 V for 0.56 nm of its oxide (Zheng et al., IEEE Transactions on Electron Devices, 2022). No measured shift was compared for U.", "limits": "There is no silicon channel, gate metal or fixed charge, and the layer was put at the interface by hand. The potentials have no explicit long-range electrostatics. PET-MAD's energies favour large dipoles more than r²SCAN's do, so it probably exaggerates differences between layers. The slab's free faces can set its gap. The melt's height is fixed by an assumed volume for each oxide, which the added thickness mostly repeats.", "note": "This is one small glass. Its step scatters from glass to glass by 0.6 to 1.2 V, depending on the layer, so only the mean of many is a prediction. A state's shares are as the DFT code divides it among the atoms, and another division would give other shares.", "zero_of_the_shifts": "The blank only adds HfO₂ to HfO₂, which should shift nothing, yet its vacuum step lies 0.26 ± 0.05 V from that of the stack with no layer, for an unknown cause. So the zero of these shifts is unsure by about that much, and those from the blank were mostly more negative than the measured ones. This layer's mean shift is negative from the blank and positive from the stack with no layer, so the calculation doesn't show which way it moves a threshold.", "threshold_shift_of_all_cells_V": {"mean": -0.113, "standard_error": 0.063, "cells": 118, "mean_from_the_stack_with_no_layer": 0.161}, "r2SCAN": {"vacuum_step_hafnia_less_silica_eV": -0.673, "slab_gap_eV": 1.425, "highest_filled_state_shares": {"O": 0.96, "Si": 0.0, "Hf": 0.04, "U": 0.0, "Al": 0.0}, "lowest_empty_state_shares": {"O": 0.11, "Si": 0.0, "Hf": 0.01, "U": 0.88, "Al": 0.0}, "threshold_shift_V": -0.302, "largest_force_left_eV_per_angstrom": 0.052, "dopants": {"Al": {"effective_coordination_number": 3.93, "oxygen_bond_angstrom": 1.769, "share_of_its_oxygens_on_Si": 0.5, "share_of_its_oxygens_on_Hf": 0.5}, "U": {"effective_coordination_number": 3.89, "oxygen_bond_angstrom": 1.961, "share_of_its_oxygens_on_Si": 0.0, "share_of_its_oxygens_on_Hf": 0.67}}, "Si_O_Si_bridges": 42, "oxygens_on_one_Si": 12, "O_O_bonds": 0}, "structure_from_the_learned_potentials": {"cell_angstrom": [10.5, 10.5, 30.0], "elements": "O O O O O O Si O Si Si Si O O O O O Si Si Si O O O O O O Si Si Si O O O Si O O O O Si O O O O Si O O O O Si Si O O Si Si O O Si O O O O O Si Si Si Si O O O Si O O O Si O O Hf O O Hf O Hf O O O Hf O Hf O O O O Hf O Hf Hf Hf Hf O O O O O O Hf O O O Hf O Hf O O O O Hf O O Hf Hf O O O Hf O O Hf O Hf O O O Hf Hf O O O Hf Hf O O O O Hf O O O O O O O O O O O O U O O O O O O O U U Al O O U O U U Al O", "tags": "10111001101101000101001001100010000101111001000010001111001111100101010121112212222122111221211121121122211112112222121221122112211122122111222111111111111111111111111111111", "positions_angstrom": [[7.653, 2.397, 9.949], [5.072, 6.774, 6.414], [5.644, 5.892, 9.779], [7.793, 4.384, 11.528], [2.942, 8.686, 10.195], [7.881, 7.636, 6.077], [1.552, 8.604, 6.419], [5.578, 8.507, 10.538], [4.141, 5.306, 9.732], [4.148, 9.952, 6.252], [9.678, 10.136, 10.915], [3.324, 6.246, 10.76], [2.979, 3.093, 6.321], [4.264, 4.402, 13.034], [3.766, 5.393, 8.144], [9.77, 1.144, 8.509], [4.413, 2.364, 6.553], [0.396, 2.988, 15.315], [8.202, 1.289, 8.912], [3.959, 3.844, 10.37], [1.189, 4.68, 7.903], [5.832, 3.13, 6.245], [4.25, 9.599, 12.408], [2.469, 7.542, 7.284], [9.342, 5.638, 5.356], [2.168, 7.338, 10.623], [4.238, 9.445, 10.78], [9.357, 4.074, 5.802], [6.7, 7.83, 8.268], [0.802, 9.751, 7.283], [1.38, 7.659, 11.979], [0.252, 5.694, 8.764], [4.373, 0.968, 5.704], [9.897, 6.681, 7.764], [2.63, 5.498, 5.821], [7.795, 6.913, 10.476], [3.447, 0.871, 8.706], [10.199, 0.744, 12.024], [0.426, 9.888, 9.887], [5.721, 2.635, 11.753], [9.614, 6.179, 12.072], [7.42, 2.819, 6.525], [1.883, 1.278, 8.523], [2.528, 8.693, 16.563], [0.444, 3.66, 5.714], [4.423, 2.023, 8.141], [1.805, 4.212, 6.446], [0.62, 0.262, 8.522], [9.504, 8.815, 11.864], [3.784, 10.035, 7.844], [9.432, 7.019, 6.223], [6.34, 7.835, 6.691], [8.034, 2.012, 12.726], [9.633, 5.042, 9.736], [6.406, 7.313, 9.766], [1.105, 6.762, 9.591], [8.34, 2.939, 5.116], [7.462, 1.465, 7.458], [7.581, 0.474, 15.847], [4.071, 0.436, 10.157], [4.231, 3.263, 11.892], [8.654, 5.597, 10.909], [4.034, 5.424, 14.301], [3.541, 6.37, 6.869], [8.438, 3.956, 7.2], [8.306, 10.471, 10.035], [2.795, 9.296, 5.547], [7.308, 2.813, 11.522], [5.598, 9.187, 6.127], [9.868, 9.996, 15.052], [0.24, 7.899, 5.68], [10.341, 7.56, 12.44], [7.752, 3.194, 22.865], [5.361, 0.41, 17.849], [5.47, 8.622, 13.702], [5.796, 5.644, 17.801], [7.751, 10.196, 22.866], [3.913, 1.441, 23.363], [4.615, 9.674, 15.091], [1.248, 6.69, 24.458], [7.795, 1.443, 24.823], [10.28, 6.692, 23.064], [10.279, 3.192, 23.066], [1.464, 3.54, 21.115], [2.542, 4.94, 24.834], [1.248, 3.19, 24.458], [0.912, 6.667, 19.41], [1.352, 1.632, 20.844], [3.986, 1.305, 21.205], [7.795, 4.942, 24.821], [6.502, 3.189, 24.452], [8.621, 10.011, 18.917], [9.165, 4.941, 23.35], [2.037, 2.022, 17.941], [4.953, 1.62, 19.502], [7.717, 10.292, 20.727], [0.102, 1.44, 24.878], [2.959, 4.952, 21.096], [8.271, 2.044, 18.021], [5.355, 1.439, 24.884], [7.535, 4.263, 19.208], [9.126, 1.367, 21.156], [1.248, 10.189, 24.458], [0.101, 4.941, 24.88], [2.501, 6.694, 22.876], [3.896, 8.164, 18.757], [1.121, 5.345, 17.907], [6.067, 8.461, 17.403], [2.347, 10.333, 20.8], [10.278, 10.19, 23.067], [1.912, 9.88, 14.171], [9.77, 4.385, 17.994], [5.026, 10.19, 23.071], [6.502, 6.689, 24.452], [2.542, 1.444, 24.835], [5.355, 8.439, 24.883], [9.202, 0.354, 17.027], [9.165, 1.441, 23.351], [6.777, 1.552, 20.155], [2.5, 3.195, 22.875], [7.752, 6.694, 22.865], [2.952, 6.791, 20.228], [2.508, 5.946, 14.304], [2.543, 8.442, 24.832], [3.914, 8.44, 23.361], [5.101, 6.469, 20.356], [9.851, 8.325, 19.34], [5.355, 4.94, 24.883], [7.794, 8.442, 24.82], [7.212, 9.451, 13.48], [0.683, 8.597, 15.648], [8.34, 0.46, 14.09], [0.101, 8.439, 24.88], [5.026, 3.19, 23.071], [4.344, 4.692, 15.717], [6.502, 10.189, 24.453], [9.166, 8.44, 23.35], [0.719, 6.516, 16.296], [9.946, 4.021, 20.786], [0.928, 9.288, 20.011], [5.026, 6.689, 23.069], [3.913, 4.94, 23.362], [2.5, 10.196, 22.876], [3.349, 8.502, 21.244], [0.229, 1.318, 18.143], [1.432, 3.451, 16.516], [4.581, 1.807, 14.333], [3.054, 2.136, 12.184], [8.065, 5.817, 15.913], [0.026, 7.375, 14.061], [10.246, 8.975, 17.339], [1.513, 3.624, 19.103], [8.21, 6.971, 18.707], [3.073, 5.658, 18.241], [0.7, 2.691, 12.09], [0.441, 2.687, 10.303], [1.295, 2.173, 14.17], [1.361, 4.388, 12.216], [10.434, 4.334, 14.558], [6.092, 9.272, 20.213], [9.68, 2.018, 15.681], [4.168, 3.061, 18.297], [4.02, 9.696, 17.243], [7.846, 5.091, 17.53], [4.328, 4.676, 17.458], [2.828, 0.918, 16.36], [3.095, 0.491, 18.943], [3.183, 0.747, 14.118], [8.946, 8.616, 21.128], [5.986, 7.546, 19.065], [9.169, 2.695, 19.538], [0.837, 5.814, 14.64], [5.018, 6.74, 14.024]]}, "structure_after_r2SCAN": {"cell_angstrom": [10.5, 10.5, 30.0], "elements": "O O O O O O Si O Si Si Si O O O O O Si Si Si O O O O O O Si Si Si O O O Si O O O O Si O O O O Si O O O O Si Si O O Si Si O O Si O O O O O Si Si Si Si O O O Si O O O Si O O Hf O O Hf O Hf O O O Hf O Hf O O O O Hf O Hf Hf Hf Hf O O O O O O Hf O O O Hf O Hf O O O O Hf O O Hf Hf O O O Hf O O Hf O Hf O O O Hf Hf O O O Hf Hf O O O O Hf O O O O O O O O O O O O U O O O O O O O U U Al O O U O U U Al O", "tags": "10111001101101000101001001100010000101111001000010001111001111100101010121112212222122111221211121121122211112112222121221122112211122122111222111111111111111111111111111111", "positions_angstrom": [[7.667, 2.431, 9.929], [5.072, 6.774, 6.414], [5.645, 5.93, 9.785], [7.751, 4.461, 11.491], [2.935, 8.721, 10.18], [7.881, 7.636, 6.077], [1.552, 8.604, 6.419], [5.573, 8.548, 10.526], [4.143, 5.35, 9.729], [4.148, 9.952, 6.252], [9.656, 10.188, 10.893], [3.325, 6.293, 10.75], [2.979, 3.093, 6.321], [4.24, 4.465, 13.013], [3.766, 5.393, 8.144], [9.77, 1.144, 8.509], [4.413, 2.364, 6.553], [0.366, 3.169, 15.225], [8.202, 1.289, 8.912], [3.957, 3.888, 10.348], [1.189, 4.68, 7.903], [5.832, 3.13, 6.245], [4.226, 9.653, 12.402], [2.469, 7.542, 7.284], [9.342, 5.638, 5.356], [2.157, 7.372, 10.6], [4.23, 9.472, 10.776], [9.357, 4.074, 5.802], [6.7, 7.83, 8.268], [0.802, 9.751, 7.283], [1.349, 7.718, 11.934], [0.252, 5.694, 8.764], [4.373, 0.968, 5.704], [9.897, 6.681, 7.764], [2.63, 5.498, 5.821], [7.806, 6.972, 10.458], [3.447, 0.871, 8.706], [10.132, 0.821, 11.982], [0.415, 9.901, 9.889], [5.698, 2.69, 11.728], [9.599, 6.243, 12.067], [7.42, 2.819, 6.525], [1.883, 1.278, 8.523], [2.461, 8.892, 16.529], [0.444, 3.66, 5.714], [4.423, 2.023, 8.141], [1.805, 4.212, 6.446], [0.62, 0.262, 8.522], [9.46, 8.879, 11.842], [3.784, 10.035, 7.844], [9.432, 7.019, 6.223], [6.34, 7.835, 6.691], [8.022, 2.123, 12.685], [9.637, 5.059, 9.752], [6.403, 7.351, 9.771], [1.113, 6.777, 9.56], [8.34, 2.939, 5.116], [7.462, 1.465, 7.458], [7.544, 0.657, 15.734], [4.078, 0.461, 10.154], [4.212, 3.325, 11.87], [8.648, 5.656, 10.899], [3.983, 5.53, 14.24], [3.541, 6.37, 6.869], [8.438, 3.956, 7.2], [8.276, 10.484, 10.011], [2.795, 9.296, 5.547], [7.28, 2.889, 11.477], [5.598, 9.187, 6.127], [9.829, 10.142, 15.009], [0.24, 7.899, 5.68], [10.314, 7.64, 12.406], [7.607, 3.562, 22.799], [5.252, 0.721, 17.753], [5.428, 8.724, 13.718], [5.665, 5.994, 17.763], [7.607, 10.563, 22.799], [3.769, 1.808, 23.296], [4.542, 9.814, 15.069], [1.103, 7.057, 24.391], [7.651, 1.81, 24.756], [10.135, 7.059, 22.997], [10.134, 3.559, 22.999], [1.263, 3.818, 21.064], [2.398, 5.308, 24.767], [1.104, 3.557, 24.392], [0.726, 6.916, 19.352], [1.217, 1.91, 20.795], [3.88, 1.646, 21.12], [7.65, 5.31, 24.754], [6.358, 3.557, 24.386], [8.55, 10.3, 18.86], [9.021, 5.308, 23.283], [1.923, 2.271, 17.888], [4.86, 1.914, 19.423], [7.616, 10.573, 20.669], [-0.043, 1.808, 24.812], [2.684, 5.296, 21.033], [8.164, 2.305, 17.834], [5.211, 1.807, 24.817], [7.384, 4.47, 19.047], [8.998, 1.675, 21.08], [1.104, 10.557, 24.392], [-0.043, 5.309, 24.813], [2.357, 7.061, 22.81], [3.769, 8.426, 18.745], [1.01, 5.576, 17.892], [5.888, 8.737, 17.416], [2.233, 10.643, 20.75], [10.133, 10.557, 23.0], [1.838, 10.019, 14.106], [9.621, 4.647, 17.855], [4.882, 10.558, 23.004], [6.358, 7.056, 24.385], [2.398, 1.811, 24.768], [5.21, 8.806, 24.817], [9.146, 0.553, 16.928], [9.021, 1.808, 23.284], [6.725, 1.859, 20.002], [2.356, 3.562, 22.808], [7.608, 7.062, 22.798], [2.736, 7.136, 20.241], [2.452, 6.025, 14.201], [2.398, 8.81, 24.765], [3.77, 8.807, 23.294], [4.869, 6.687, 20.316], [9.756, 8.59, 19.302], [5.211, 5.307, 24.816], [7.65, 8.809, 24.753], [7.158, 9.544, 13.434], [0.631, 8.748, 15.623], [8.315, 0.546, 13.99], [-0.044, 8.806, 24.814], [4.882, 3.558, 23.004], [4.295, 4.882, 15.695], [6.358, 10.556, 24.386], [9.021, 8.808, 23.283], [0.678, 6.68, 16.23], [9.748, 4.258, 20.625], [0.862, 9.499, 19.969], [4.882, 7.057, 23.002], [3.769, 5.307, 23.295], [2.356, 10.564, 22.809], [3.266, 8.853, 21.192], [0.122, 1.561, 18.086], [1.35, 3.669, 16.448], [4.5, 1.946, 14.292], [3.014, 2.206, 12.121], [8.052, 6.286, 15.891], [0.002, 7.521, 14.021], [10.17, 9.156, 17.302], [1.39, 3.865, 19.042], [8.036, 7.196, 18.672], [2.94, 5.93, 18.19], [0.675, 2.8, 12.018], [0.5, 2.719, 10.235], [1.311, 2.362, 14.113], [1.351, 4.485, 12.001], [10.397, 4.486, 14.418], [5.977, 9.576, 20.162], [9.681, 2.167, 15.578], [4.081, 3.359, 18.255], [3.943, 9.937, 17.214], [7.733, 5.407, 17.417], [4.211, 4.975, 17.432], [2.742, 1.111, 16.303], [3.01, 0.753, 18.882], [3.115, 0.874, 14.069], [8.818, 8.924, 21.063], [5.826, 7.794, 19.097], [8.957, 2.914, 19.417], [0.794, 5.964, 14.594], [4.968, 6.834, 13.953]]}, "run_times": ["melt and quench of 2 cells with the learned potential PET-MAD, 64 runs (173 atoms): 2,999 to 6,741 s each on 4 vCPUs (AMD EPYC, Intel Xeon).", "r²SCAN relaxation, 126 runs (173 atoms): 633 to 6,068 s each on 16 vCPUs (AMD EPYC, Intel Xeon).", "HSE06 single point, 4 runs (173 atoms): 687 to 966 s each on 16 vCPUs (AMD EPYC, Intel Xeon)."]}